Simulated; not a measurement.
{"formula": "LuNiO3", "space_group": "Imma", "property": "relaxed structure and formation energy", "method": {"name": "r²SCAN", "program": "dft", "known_error": "On oxides and halides in our tests, it missed measured formation enthalpies by 0.07 eV per atom and volumes by 1% on average. Its competing phases and elements may have used any of our builds. Put on one zero, their energies agreed within 0.13 meV per atom in nine of ten, but about one magnetic run in fifty ended in another state."}, "notes": ["A learned potential took the relaxation's first steps, and DFT finished it. No distortion of lower symmetry was looked for, except any that an order of spins or orbitals brings, so the crystal may be unstable against one.", "The hull is built from a list of measured and predicted phases of these elements, in the same method. Most of those were relaxed by a learned potential and then loosely by DFT, which in a few left the potential's cell as it was.", "In our tests the cohesive energies of 22 transition metals missed by 0.4 eV per atom on average, and a compound carries its elements' errors in proportion.", "The states at the Fermi level are averaged over about 0.1 eV.", "A label such as O1 counts that element's sites, in the structure's order.", "Without a U, r²SCAN can turn an insulating oxide or halide with moments into a metal.", "r²SCAN can give a metal moments that are too large, or that the real one lacks, and can choose the wrong order."], "structure": {"cell": {"a": 5.167, "b": 7.578, "c": 5.242}, "sites": [["Lu", "4e", 0, 0.25, 0.4772], ["Ni", "4a", 0, 0, 0], ["O", "4e", 0, 0.25, 0.8916], ["O", "8g", 0.25, 0.0643, 0.25]], "relaxed_in": "r²SCAN", "before_relaxation": {"source": "a calculated one from the Open Quantum Materials Database", "space_group": "R-3c", "cell": {"a": 5.338, "c": 12.096}, "sites": [["Lu", "6a", 0, 0, 0.25], ["Ni", "6b", 0, 0, 0], ["O", "18e", 0.403, 0, 0.25]]}}, "values": {"formation_energy_eV_per_atom": -2.424, "energy_above_hull_meV_per_atom": 73, "cohesive_energy_eV_per_atom": 5.93, "band_gap_eV": 0.0, "states_at_fermi_level_per_eV_per_atom": 0.1, "unenhanced_sommerfeld_coefficient_mJ_per_K2_per_mol_of_atoms": 0.23, "density_g_per_cm3": 9.11, "volume_Å3_per_atom": 10.26, "magnetic_order": "ferromagnetic", "kind_of_order_is_decided_in_this_method": true, "net_moment_μB_per_formula_unit": 1.0, "dimensions_of_bonding": 3, "is_polar": false, "nearest_neighbours_Å": {"Ni–O": 1.9, "Lu–O": 2.17}, "neighbours": {"Lu": "7 O (1 at 2.17, 4 at 2.25 and 2 at 2.67 Å) [5 more O at 3.06 to 3.07 Å]", "Ni": "6 O (4 at 1.90 and 2 at 1.98 Å) [NiO₆ octahedron, angles 85 to 95°]", "O1": "2 Ni at 1.98 Å and 3 Lu (1 at 2.17 and 2 at 2.67 Å)", "O2": "2 Ni at 1.90 Å (150° apart) and 2 Lu at 2.25 Å"}, "shortest_distances_of_other_pairs_Å": {"Lu–Ni": 3.14, "Lu–Lu": 3.51, "Ni–Ni": 3.68}, "lowest_mixture_of_other_formulas": [{"formula": "Lu2O3", "space_group": "Ia-3", "share_of_atoms": 0.375, "formation_energy_eV_per_atom": -3.86, "structure_is_from": "the Materials Project"}, {"formula": "Ni3O4", "space_group": "Fd-3m", "share_of_atoms": 0.35, "formation_energy_eV_per_atom": -1.127, "structure_is_by_analogy": true}, {"formula": "Lu2Ni2O7", "space_group": "Fd-3m", "share_of_atoms": 0.275, "formation_energy_eV_per_atom": -2.289, "structure_is_by_analogy": true}], "energy_above_that_mixture_meV_per_atom": 47}, "measured": ["Measured on LuNiO3 (P21/c): volume 10.31 Å³/atom (diffraction)."], "notes_on_the_results": {"notes": ["The crystal's relaxation began in space group R-3c with 10 atoms in the primitive cell, and didn't keep that symmetry.", "Through its 7 O, Lu shares edges with 4 Lu and 6 Ni, and corners with 2 Lu and 2 Ni. Through its 6 O, Ni shares edges with 6 Lu, and corners with 2 Lu and 6 Ni (Ni–O–Ni 147 to 150°).", "The formation energy is relative to hcp Lu (ferromagnetic in r²SCAN, unlike the real metal; the moments lower that metal by about 25 meV per Lu atom), ferromagnetic fcc Ni and O₂ molecules.", "The crystal lies 73 meV per atom above another structure of this formula, one from the Materials Project in space group Pnma. That structure has a formation energy of −2.497 eV per atom and 10.2 Å³ per atom, and is listed with 20 atoms in its primitive cell. On its own mesh of k-points, that structure's gap is 0.3 eV in r²SCAN (a full calculation may find another magnetic order, and a gap that differs by about 1 eV).", "Its electrons could fill whole bands, but these overlap the next by at least 0.78 eV."]}, "run_times": {"relaxation_and_ground_state": ["The learned potential PET-OMat, first guess at the structure, which DFT may not use (10 atoms): 9 s on 4 vCPUs (Intel Xeon).", "r²SCAN single point, 10 runs (10 atoms): from 4 s (108 k-points, spin-polarised) to 10 s (8×8×8 k-mesh, spin-polarised, light settings) on 4 vCPUs (AMD EPYC), summing to 73 s.", "r²SCAN single point, 14 runs (spin-polarised): from 9 s (20 atoms, 200 k-points, light settings) to 52 s (40 atoms, 128 k-points, light settings) on 16 vCPUs (AMD EPYC), summing to 4.8 min.", "r²SCAN relaxation, 10 runs (spin-polarised): from 10 s (10 atoms, 432 k-points, 6 steps) to 4.2 min (40 atoms, 256 k-points, 5 steps) on 16 vCPUs (AMD EPYC), summing to 12 min.", "r²SCAN single point, 2 runs (10 atoms, 7×7×7 k-mesh, spin-polarised, light settings): 37 to 46 s each on 4 vCPUs (AMD EPYC).", "r²SCAN single point with band energies, 4 runs (10 atoms, 960 k-points, spin-polarised): from 17 s (bands at 40 k-points) to 26 s (bands at 546 k-points) on 16 vCPUs (AMD EPYC), summing to 82 s.", "Together these used 5.1 vCPU-hours."]}}